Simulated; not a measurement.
{"formula": "C16H12N2NiO8S4", "space_group": "P-1", "property": "refractive index and optical absorption", "method": {"name": "r²SCAN+rVV10 by independent particles, moved to HSE06's gap, without excitons, local fields, phonons or spin–orbit coupling", "program": "dft"}, "notes": ["The onsets rest on HSE06's gap, which is too narrow in such crystals, and leave out excitons, which lower a real edge and so take back much of that error, or reverse it. In our two tests, that gap lay 0.3 and 0.4 eV above the measured edge of absorption.", "Coordinates of k are in the reciprocal axes of the conventional cell."], "caution": "Some of these results are doubtful; see the notes after them.", "structure": {"cell": {"a": 6.959, "b": 7.359, "c": 9.917, "alpha": 77.44, "beta": 71.78, "gamma": 86.92}, "sites": [["N", "2i", 0.4444, 0.5951, 0.6846], ["H", "2i", 0.1197, 0.8956, 0.4821], ["H", "2i", 0.1911, 0.5271, 0.8641], ["H", "2i", 0.2945, 0.329, 0.0533], ["H", "2i", 0.3047, 0.3294, 0.4945], ["H", "2i", 0.4678, 0.4897, 0.2612], ["H", "2i", 0.4893, 0.8737, 0.3625], ["Ni", "1a", 0, 0, 0], ["C", "2i", 0.0939, 0.263, 0.2424], ["C", "2i", 0.1251, 0.7155, 0.6826], ["C", "2i", 0.1599, 0.7085, 0.2173], ["C", "2i", 0.2123, 0.8105, 0.5401], ["C", "2i", 0.247, 0.606, 0.7539], ["C", "2i", 0.3382, 0.7486, 0.0776], ["C", "2i", 0.4189, 0.7986, 0.4728], ["C", "2i", 0.4662, 0.3113, 0.4516], ["O", "2i", 0.1492, 0.3529, 0.1049], ["O", "2i", 0.1815, 0.5949, 0.3219], ["O", "2i", 0.2056, 0.1705, 0.302], ["O", "2i", 0.4947, 0.6595, 0.0779], ["S", "2i", 0.0599, 0.1729, 0.7848], ["S", "2i", 0.3096, 0.9119, 0.935]], "relaxed_in": "r²SCAN+rVV10", "starting_structure": "a measured one from the Crystallography Open Database"}, "values": {"refractive_index_at_long_wavelengths": 1.93, "electronic_permittivity": 3.72, "refractive_index_at_589_nm": 2.06, "refractive_index_at_589_nm_by_polarisation": {"at 31° from b": 1.6, "at 55° from a": 1.98, "at 46° from a": 2.49}, "birefringence_at_long_wavelengths": 0.673, "birefringence_at_589_nm": 0.887, "abbe_number": null, "onset_of_direct_absorption_at_1_per_μm_eV": 2.74, "onset_above_band_gap_eV": 0.1, "onset_of_direct_absorption_at_10_per_μm_eV": 2.83, "direct_absorption_at_589_nm_per_μm": 0, "efficiency_of_an_ideal_solar_cell_0.5_μm_thick_by_direct_absorption_percent": 8.1}, "ground_state": {"method": "r²SCAN+rVV10", "program": "dft", "energy_above_hull_meV_per_atom": 208, "magnetic_order": "none"}, "notes_on_the_results": {"notes": ["The shift to HSE06's gap, of 1.36 eV, is probably set by d or f levels. It would then be false for the other transitions, and this spectrum far from the real one.", "Every transition is moved up by 1.36 eV, which makes the least direct gap 2.65 eV, as in HSE06. That is also its band gap, to within 0.02 eV.", "The transition across r²SCAN+rVV10's least direct gap, at a point near k = (0.54, 0.14, 0.3), is forbidden or nearly so: its Kane energy 2|p|²/m is under 0.01 eV. The first transition at that point whose mean Kane energy is 1 eV or more lies 2.57 eV higher.", "Some polarisation reaches 1 per μm at 2.71 eV, and at 3.07 eV all of them do, a spread of 0.35 eV. The first polarisation lies at 40° from a and the last at 41° from b, 82° apart.", "Up to 10 eV, the mean ε₂, smoothed by 0.1 eV, has 7 peaks, of which the lowest in energy and the most prominent are 4.0 at 2.9 eV, 4.8 at 5.2 eV, 4.0 at 6.1 eV and 3.4 at 7.5 eV.", "The mean index rises by 0.2059 from 656 to 486 nm, for an Abbe number of 5.1, which doesn't count, since the crystal absorbs at or near those wavelengths.", "Sunlight (AM1.5G) offers 4.6 mA/cm² above the band gap of 2.64 eV, of which a film 500 nm thick on a mirror, with no reflection at its front, absorbs 3.8. With only the radiative loss of a perfect absorber with that gap, a film's efficiency would be 8.1%. That is as uncertain as the absorption near the edge.", "The shift exceeds the gap that it corrects, so the strength of the absorption near the edge is uncertain.", "If this gap lies between the filled and the empty d levels of Ni, HSE06 may overstate it, since in pyrite it sets such levels over 1 eV farther apart than GW does (Zhang and Jiang, 2021, Front. Chem. 9, 747972). The onsets would then be too high, and the index too low.", "The remaining notes are on the crystal's structure and ground state.", "In our tests on crystals of molecules, so narrow a gap in r²SCAN+rVV10 was typically 40 to 50% narrower than HSE06's."], "on_the_method": {"known_error": "In our test on pyrite, in which so large a shift was set by d levels, this method put the edge of absorption over 1 eV too high."}}, "run_times": {"this_property": ["HSE06 single point with band energies (43 atoms, 40 k-points, bands at 6 k-points): 35 s on 32 vCPUs (AMD EPYC).", "r²SCAN+rVV10 single point with independent-particle optics (43 atoms, 40 k-points, 20-point k-mesh for the optics, 203 bands, k·p interpolation between the k-points): 39 s on 16 vCPUs (AMD EPYC).", "r²SCAN+rVV10 single point with independent-particle optics (43 atoms, 40 k-points, 1 k-point for the optics, 58 empty bands): 34 s on 16 vCPUs (Intel Xeon).", "Together these used 38 vCPU-minutes."]}}